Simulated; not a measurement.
{"film": "amorphous In–Ga–Zn oxide (In:Ga:Zn = 1:2:1)", "defect": "one H in an oxygen vacancy", "method": "Plane-wave PAW DFT in VASP 6.6.1, with the potentials In_d, Ga_d_GW, Zn, O and H, at 450 eV, in a periodic amorphous cell of about 72 metal atoms, made self-consistent at the one k-point (¼, ¼, ¼). Each run begins with a rough one in PBEsol, which in a charged cell gives a BRMIX warning, as it starts from neutral atoms. Every run is a single point at a structure that r²SCAN relaxed in our DFT code, in a cell that a learned potential had quenched. A defect's structure is a minimum from a search about one site. It needn't be the lowest there, nor its charge the stable one. The cell has one defect for about 100 O, and a uniform background cancels any charge. Its O are matched to the perfect film's by the least movement, which also names any vacant site, and a distance from the defect is from the nearest of that site and its H. r²SCAN and LAK are meta-GGAs, and HSE06 is a screened hybrid. A quadrupole coupling, as NMR sees it, is C_Q = eQV_zz/h, where V_zz is the largest principal value in size of the electric field gradient at the nucleus, with the atoms at rest and no spin. η is that tensor's asymmetry, from 0 to 1, and near 1 the sign of C_Q means little. Q is 2.85783 for ²H, −25.58 for ¹⁷O, 772 for ¹¹⁵In, 107 for ⁷¹Ga and 122 for ⁶⁷Zn, in mb (Pyykkö, Mol. Phys. 116, 1328, 2018), the last good to 8%. The cores are frozen, so their polarisation is left out. The atoms described are any H, any hydroxyl's O, the nearest metal to any H on metal and, where electrons are trapped, the nearby metal or pair of metals whose spheres gain most s electrons in r²SCAN. Beside an H, those must also match the metals that hold the electrons in our DFT code. If that leaves no O or no metal, the most changed one is added, which is that within 4 Å whose 1s level the defect moves most, up or down. In, Ga and Zn count as bonded to O within 2.65, 2.35 and 2.5 Å, and to H within 2.45, 2.2 and 2.25, and H to O within 1.3.", "film's_making": "The film is modelled by 8 cubic, periodic and stoichiometric cells of 171 atoms, with no surface and no hydrogen of their own. A learned potential cooled each from a melt, at 10 K/ps from 1,900 to 700 K, at no pressure. r²SCAN relaxed the cells to zero pressure, though a cube keeps a shear stress of about 1 GPa, and aged them: it put a vacancy (neutral, and +2) or a proton at each O, or a hydride beside each metal atom, relaxed, undid that and relaxed again, and kept any form that was over 0.04 eV lower with no O–O or metal–metal bond. A wider search can still find lower ones. A sputtered or ALD film isn't made so, and its structure may differ.", "known_errors": "Against PySCF's r²SCAN with all electrons in 11 small molecules, the gradients at In, Ga and Zn were on average 10 to 12% too small with the usual potentials, and 2 to 4% with semicore ones, which free the next s and p shells. With either they were about 4% too small at O, and 3% too large at H. In four cells of amorphous InGaZnO₄, semicore potentials raised In's by 10%, Ga's by 9% and Zn's by 4%. No value here is corrected for that. In five defects' cells with the usual potentials, a cutoff of 600 eV or four k-points moved an element's in r²SCAN by under 1% on average. No larger cell was tried, and no second code has repeated a film.", "lab_check": "Against seven measured couplings of Zn, Ga and O in crystalline oxides and hydroxides, r²SCAN's median miss was 20%, which misses our bar of 15%, LAK's 20% and HSE06's 18%. r²SCAN's were 20 to 26% too small at three Ga, 43% at the one Zn, and up to 17% too large at three O. With semicore potentials, which we tried afterwards, its median miss was 18%. We found none at In or H, or in a film.", "series": "Quadrupole couplings: single H atoms in oxygen vacancies in amorphous In–Ga–Zn oxide (In:Ga:Zn = 1:2:1)", "cell": {"name": "cell 1, site 142", "atoms_with_no_defect": "In18 Ga36 Zn18 O99", "side_Å": 12.86, "film's_density_g/cm³": 5.66}, "charge": "−1", "hydrogen_is": "H on metal", "metals_about_the_vacant_site_in_the_perfect_film": "InGa2", "atoms_within_4_Å_of_the_defect_or_described_below,_by_their_numbers_in_this_cell,_xyz_in_Å": "the vacant site: -0.03 0.25 0.18; H 170: 0.00 0.00 0.00; Ga 33: -0.24 -1.18 -1.01; O 167: 2.43 -0.44 -0.33; In 8: -1.52 2.28 0.26; Ga 36: 2.40 0.46 1.24; O 94: -1.99 -1.59 -0.80; O 110: 1.46 1.83 1.91; O 165: 0.29 -0.54 -2.70; In 6: 1.95 0.66 -2.05; O 122: 0.61 -2.83 -1.09; O 95: -1.60 2.40 -1.90; O 91: 1.27 2.59 -2.08; In 16: 0.03 1.76 3.43; Zn 54: -3.50 -0.57 -0.53; O 155: -0.97 -0.20 3.68; O 79: 2.52 -0.69 2.71; O 108: -3.61 1.23 0.10; O 106: -2.09 -2.48 2.02", "about_this_form": ["A wider search in r²SCAN has since found a lower form at this site and charge.", "Its H is bonded as at charge +1, and metals nearby trap the two further electrons. Except in Ga-rich films with no In, such forms nearly always lie over their site's form at +1 in HSE06, even with the Fermi level at the conduction edge.", "The film doesn't go back once this defect is undone, so its changes include a lasting rearrangement."], "nuclei": [{"nucleus": "²H of atom 170", "is": "an H on metal", "neighbours_(and_how_many_O_each_metal_has)": "Ga at 1.58 Å (3 O); nearest O at 2.49 and 2.67 Å", "C_Q_MHz": {"r²SCAN": 0.068, "LAK": 0.071, "HSE06": 0.069}, "η": {"r²SCAN": 0.03, "LAK": 0.04, "HSE06": 0.03}}, {"nucleus": "¹⁷O of atom 110", "is": "the most changed O within 4 Å", "neighbours_(and_how_many_O_each_metal_has)": "Ga at 1.79 Å (4 O), In at 2.08 Å (5 O), In at 2.31 Å (6 O)", "from_the_defect_Å": 2.77, "in_the_perfect_film": "Ga at 1.79 Å (4 O), In at 2.10 Å (5 O), In at 2.20 Å (6 O)", "moved_from_there_Å": 0.11, "in_the_perfect_film_in_r²SCAN": {"C_Q_MHz": 5.58, "η": 0.26}, "C_Q_MHz": {"r²SCAN": 4.85, "LAK": 4.59, "HSE06": 5.04}, "η": {"r²SCAN": 0.97, "LAK": 0.97, "HSE06": 0.97}}, {"nucleus": "⁷¹Ga of atom 33", "is": "the nearest metal to an H on metal", "neighbours": "O at 1.81, 1.86 and 1.88 Å; H at 1.58 Å; nearest metal In at 3.04 Å", "from_the_defect_Å": 1.58, "in_the_perfect_film": "O at 1.79, 1.86, 1.86 and 1.90 Å; nearest metal In at 3.11 Å", "moved_from_there_Å": 0.1, "in_the_perfect_film_in_r²SCAN": {"C_Q_MHz": 17.8, "η": 0.94}, "C_Q_MHz": {"r²SCAN": 23.1, "LAK": 22.8, "HSE06": 23.5}, "η": {"r²SCAN": 0.57, "LAK": 0.57, "HSE06": 0.57}}, {"nucleus": "¹¹⁵In of atom 8", "is": "a metal with a share of the trapped electrons", "neighbours": "O at 2.16, 2.34, 2.40 and 2.64 Å; nearest metal Ga at 2.94 Å", "from_the_defect_Å": 2.52, "in_the_perfect_film": "O at 2.06, 2.10, 2.17, 2.20 and 2.44 Å; nearest metal Ga at 2.95 Å", "moved_from_there_Å": 0.37, "s_electrons_gained_in_r²SCAN": 0.32, "in_the_perfect_film_in_r²SCAN": {"C_Q_MHz": -302, "η": 0.25}, "C_Q_MHz": {"r²SCAN": -386, "LAK": -395, "HSE06": -406}, "η": {"r²SCAN": 0.54, "LAK": 0.51, "HSE06": 0.53}}], "other_atoms_within_4_Å": {"columns": "the atom (and its neighbours), its distance from the defect in Å, C_Q in MHz in the perfect film in r²SCAN, the same here in r²SCAN, LAK and HSE06, and η here in r²SCAN", "rows": ["O 167 (In2Ga) 2.49 6.31 6.65 6.33 6.82 0.28", "Ga 36 (4 O) 2.66 30.8 -30.1 -30.1 -31.3 0.81", "O 94 (InGaZn) 2.67 6.06 5.69 5.29 5.89 0.35", "O 165 (InGa2) 2.77 4.78 4.73 4.40 4.95 0.67", "In 6 (5 O) 2.90 207 -150 -149 -159 0.94", "O 122 (Ga2Zn) 3.10 5.56 5.38 5.04 5.58 0.85", "O 95 (InGa2Zn) 3.38 2.47 1.17 1.13 1.17 0.56", "O 91 (InGa2) 3.51 5.78 5.69 5.37 5.90 0.13", "In 16 (5 O) 3.58 234 -271 -269 -286 0.59", "Zn 54 (4 O, was 5 O) 3.59 31.9 36.2 36.9 36.8 0.45", "O 155 (InGa2) 3.65 6.15 6.30 5.84 6.56 0.41", "O 79 (InGa2) 3.71 4.82 5.07 4.75 5.27 0.55", "O 108 (In2GaZn) 3.71 -2.52 2.68 2.68 2.77 0.41", "O 106 (In2Ga) 3.82 5.56 5.35 4.90 5.62 0.85"]}, "run_times": ["r²SCAN ground state, with core levels and field gradients, in VASP, 2 runs (171 atoms): 694 to 935 s each on 16 vCPUs (AMD EPYC, Intel Xeon).", "LAK ground state, with core levels and field gradients, in VASP (171 atoms): 656 s on 16 vCPUs (AMD EPYC).", "HSE06 ground state, with core levels and field gradients, in VASP (171 atoms): 3,198 s on 16 vCPUs (Intel Xeon)."]}